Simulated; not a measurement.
{"formula": "SnS2", "space_group": "P-3m1", "property": "point defect", "of": {"defect": "S vacancy"}, "method": {"name": "r²SCAN+rVV10 supercell at one k-point, searched from several starting structures in PBEsol, corrected for its size, and set against HSE06's band edges, with the energies of the states that are stable or nearly so from a larger supercell of 108 atoms", "program": "VASP 6.6.1, with our DFT code for the band edges and the permittivity, and pydefect 0.10.1 for the correction", "known_error": "Seven anion vacancies' levels were 0.6 eV from measured ones on average; formation energies were 0.5 eV off for Schottky and Frenkel pairs, nearly all in halides, and a like calculation of neutral oxygen vacancies was 0.8 eV off; those tests had no larger supercell."}, "notes": ["Charges from +2 to 0 were calculated, in a supercell of 54 atoms whose images lie 11.0 Å apart. There, at one mean-value k-point, away from Γ, VASP relaxed eight defect structures with PBEsol, and then, with r²SCAN+rVV10, the best at each charge that the defect held. A relaxation stops, often at its first step in the second functional, once it is predicted to gain under 4 meV more in the first or 8 meV in the second, and that gain is counted. One that runs out of steps may have up to 50 meV left. The size correction (after Kumagai and Oba) uses a static permittivity of 5.6 to 17.0 by axis.", "The remaining notes are on the crystal's structure and ground state.", "The gap in r²SCAN+rVV10 is typically 20 to 30% too narrow, by our tests."], "caution": "Some of these results are doubtful; see the notes after them.", "values": {"host_band_gap_eV": 2.32, "stable_charges": [2, 0], "further_charges_may_be_stable": true, "transition_levels": [{"charges": "+2/0", "above_valence_band_eV": 1.53, "below_conduction_band_eV": 0.79}], "formation_energy_with_fermi_level_at_valence_band_top_eV": {"+2": -1.29, "+1": 0.26, "0": 1.76}, "formation_energy_with_fermi_level_in_mid_gap_eV": 1.03, "growth_for_these_energies": {"favours_the_defect": "most", "chemical_potentials_from_elements_at_0_K_eV": {"S": -0.52}, "in_equilibrium_with": ["solid Sn₂S₃ from the Materials Project"]}, "opposite_growth": {"chemical_potentials_from_elements_at_0_K_eV": {"S": 0.0}, "in_equilibrium_with": ["elemental S"], "adds_to_formation_energy_eV": 0.52}, "capture_of_a_carrier": {"charge_before": 0, "captures": "hole", "zero_phonon_line_eV": 1.51, "relaxation_energy_eV": 0.64, "mean_phonon_energy_meV": 21, "huang_rhys_factor": null, "classical_barrier_to_nonradiative_capture_eV": 0.3, "emission_peak_if_radiative_eV": 0.87, "emission_width_at_300_K_eV": 0.44}}, "structure": {"cell": {"a": 3.661, "c": 5.965}, "sites": [["Sn", "1a", 0, 0, 0], ["S", "2d", "1/3", "2/3", 0.2455]], "relaxed_in": "r²SCAN+rVV10", "starting_structure": "a calculated one from the Materials Project"}, "ground_state": {"method": "r²SCAN+rVV10", "program": "our DFT code", "energy_above_hull_meV_per_atom": 0, "magnetic_order": "none"}, "notes_on_the_results": {"notes": ["Aligned by the mean electrostatic potential, HSE06's valence-band top lies 0.39 eV below r²SCAN+rVV10's, and its conduction-band bottom 0.19 eV above r²SCAN+rVV10's, whose gap is 1.74 eV with the supercell's settings. These values leave out spin–orbit coupling, which hardly changes the ground state's gap. Unless it is said below, a deep level stays put while those edges move, so its depth changes by that edge's shift.", "With r²SCAN+rVV10, VASP also relaxed the states that are stable or nearly so in a larger supercell, of 108 atoms whose images lie 14.0 Å apart, and corrected them likewise. That changed their energies by −0.27 eV at +2, +0.03 eV at +1 and +0.19 eV at 0. The results include those changes, while the structures, the relaxation that follows a capture and any other state's energy are the first cell's. Counting from the valence-band top, the first cell alone gave (+2/+1) at 1.25 eV; (+1/0) at 1.35 eV. A still larger cell might move the formation energy by up to as much again, either way.", "The level (+2/0) takes more than one electron at once, but there the charge +1 lies 0.02 eV higher, so near that a negative U isn't shown.", "At a charge of +2, its 3 nearest Sn (at first 2.57 Å away) move about 0.25 Å outwards. At a charge of 0, its 3 nearest Sn (at first 2.57 Å away) move by up to 0.3 Å outwards and 0.5 Å inwards.", "At a charge of 0 the defect can capture a hole from the valence-band top, which frees 1.51 eV. The atoms then move, by 12.4 amu^½ Å in mass-weighted distance, and give 0.64 eV to phonons, so the emission peaks at 0.87 eV. Of that relaxation, 0.12 eV is the correction for the cell's size, mostly for the ions' polarisation beyond it. The motion and its forces are only those within the cell. By the forces that set off that motion, the phonons' mean energy is 21 meV, and so the Huang–Rhys factor is 30. That makes the band 0.27 eV wide at half its height in the cold, and 0.44 eV at 300 K. The two states' parabolas cross 0.30 eV up, which is the classical barrier to capture without light. Any error in HSE06's gap passes into these energies. This capture is at the level (+1/0), 1.51 eV above the valence-band top and 0.81 eV below the conduction-band bottom. That isn't among the levels above, since the state at a charge of +1 misses being stable by 0.02 eV where it comes nearest. In that state, with one unpaired electron and 64% of the atoms' spin on one Sn and two S, its 3 nearest Sn (at first 2.57 Å away) move by up to 0.3 Å outwards and 0.1 Å inwards. Stiff modes rule the phonons' mean energy, and far softer ones the atoms' motion, so that Huang–Rhys factor can't be trusted. In our tests in GaN, this method's emission peaks were 0.15 to 0.9 eV too low.", "No run was made at a negative charge, since the search stops where PBEsol shows no level of the defect's own for more electrons, so such a state isn't ruled out.", "With the Fermi level less than 0.65 eV above the valence-band top its energy is below zero, so it would form until it had pushed the Fermi level back."]}, "run_times": {"this_property": ["Our DFT code, r²SCAN single point, 2 runs (3 atoms): 4 s (196 k-points) and 5 s (700 k-points) on 4 vCPUs (AMD EPYC).", "Our DFT code, r²SCAN single point with band energies, 4 runs (3 atoms): from 3 s (196 k-points, bands at 32 k-points) to 4 s (288 k-points, bands at 4 k-points) on 4 vCPUs (AMD EPYC), summing to 15 s.", "Our DFT code, HSE06 single point with band energies (3 atoms, 196 k-points, bands at 6 k-points): 25 s on 16 vCPUs (AMD EPYC).", "Our DFT code, r²SCAN DFPT Γ-point phonons, permittivity and Born charges with their ground state (3 atoms, 243 k-points, 243-point k-mesh for the density and further k-points of its own for the field's response): 14 s on 4 vCPUs (AMD EPYC).", "pydefect, finite-size charge corrections, 10 runs: 2 to 3 s each on 4 vCPUs (AMD EPYC), summing to 23 s.", "Its runs, timed or not, include those on the perfect crystal, and any on an element, but not those behind its hull of competing phases."]}}